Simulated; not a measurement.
{"formula": "Ce4PuO10", "space_group": "I4/mmm", "property": "magnetic ordering temperature, exchange couplings and magnons", "method": {"name": "r²SCAN+U (U = 1 eV on Ce and 1 eV on Pu) fit to collinear orders' energies, with a classical Monte Carlo", "program": "The DFT code and UppASD 6.0.2", "known_error": "Our tests had too few crystals with such spins to give its error."}, "notes": ["The Curie–Weiss temperature is much rougher than an ordering temperature, and can have the wrong sign where couplings compete.", "With the same couplings, quantum spins S would have mean-field and Curie–Weiss temperatures (S + 1)/S times as large as these classical ones.", "With a U the couplings and magnons may still be too strong. Classical spins order too low, which can hide that in the temperature.", "The remaining notes are on the crystal's structure and ground state.", "In our tests on UO₂, CeO₂ and CeF₃, the gap in r²SCAN+U was about 1 to 3 eV too narrow (against the measured gaps in Chen and Kaltsoyannis, J. Phys. Chem. C 126, 11426, 2022; Lukens et al., Chemical Science, 2023; and Itoh et al., Journal of Luminescence, 2009).", "With spin–orbit coupling a gap in r²SCAN+U is usually too narrow, so it needn't be nearer the real one than the gap without.", "r²SCAN+U can choose the wrong magnetic order, or give one to a crystal that really has none."], "caution": "Some of these results are doubtful; see the notes after them.", "values": {"neel_temperature_K": null}, "structure": {"cell": {"a": 3.842, "c": 27.166}, "sites": [["Ce", "4e", 0, 0, 0.1999], ["Ce", "4e", 0, 0, 0.4002], ["Pu", "2a", 0, 0, 0], ["O", "4d", 0, 0.5, 0.25], ["O", "8g", 0, 0.5, 0.0495], ["O", "8g", 0, 0.5, 0.1498]], "relaxed_in": "r²SCAN+U (U = 1 eV on Ce and 1 eV on Pu)", "starting_structure": "a guess, made by putting other elements into another crystal's structure, and relaxing or resizing it with learned potentials"}, "ground_state": {"method": "r²SCAN+U", "program": "dft", "energy_above_hull_meV_per_atom": 1, "magnetic_order": "antiferromagnetic"}, "notes_on_the_results": {"notes": ["Because of the f moments of Pu, none of the figures below is given as a value.", "The couplings are from the energies of collinear orders, with the relaxed crystal held. 6 runs were made, in cells of up to 30 atoms. The k-meshes have 36 points. The order's distortion, which is averaged out of the structure, is left out of these runs too. It lowers the calculated order, so the model can understate that order's stability and its ordering temperature.", "They are fitted to E = −Σ J e·e over pairs of unit vectors, so a positive J favours parallel spins. There are 3 couplings, out to 13.9 Å, which take in those of longer bonds. The fit has no separate term for one bond within that reach, at 7.68 Å, so its coupling is either missing or taken in by others. The model lacks a coupling between spins two steps apart along a row of neighbours, at 7.7 Å, which no order in a merely doubled cell can show. They have as many terms as there are energies, so nothing tests the fit. The spins are Pu 4.0 μB, by the orders' net moments. Spin–orbit coupling is left out, and the functional describes the f moments of Pu badly, so what follows may be far from the truth.", "The chief couplings in meV, each with the first atom's number of such neighbours and how their spins lie: Pu–Pu −0.79 (4 at 3.84 Å, half opposed), −1.04 (4 at 5.43 Å, opposed), 0.00 (8 at 13.85 Å, half opposed).", "All of one atom's couplings add up to: Pu +4.17 meV. In such a sum each counts as positive where it favours this order. In the model, parallel spins lie 5.8 meV per spin above this order, with the structure held.", "In the model this order is stable against every small turn, so no spiral, canting or other order lies lower. But the coupling that the model lacks, two steps along a row, can turn such an order into a spiral, and usually lowers the ordering temperature. So a spiral isn't ruled out for the crystal.", "In a classical Monte Carlo (UppASD) it orders at 7.3 K, against 16 K in mean field. In one direction its order has next to no stiffness, since its layers or chains are hardly coupled or since couplings cancel, and a lone layer or chain of such spins never quite orders. So the Monte Carlo's figure is only an estimate: the temperature at which the order spreads across the finite sample that was simulated, or across one of its layers. Whether and where the real crystal orders would depend on its anisotropy and on quantum fluctuations, which are left out. The Curie–Weiss temperature is −28 K for these classical spins.", "Magnons, by UppASD's linear spin-wave theory without anisotropy: their band is 2.9 meV wide, and long waves travel at 1.7 km/s in the fastest direction. The long waves' speed in the slowest direction couldn't be settled.", "The remaining notes are on the crystal's structure and ground state.", "The ground state's moments on plutonium are the spins alone, without the orbital moments that spin–orbit coupling brings. The real moments on plutonium, and their order, may be quite different, or they may vanish.", "An order of the f orbitals strains the crystal by up to 0.2% and shifts atoms by up to 0.03 Å, which is averaged out in the structure that is given."]}, "run_times": {"this_property": ["r²SCAN+U single point, 4 runs (30 atoms, 36 k-points, spin-polarised): 71 s to 2.3 min each on 16 vCPUs (Intel Xeon), summing to 7.6 min.", "r²SCAN+U single point, 2 runs (30 atoms, 36 k-points, spin-polarised): 6.6 to 6.7 min each on 4 vCPUs (Intel Xeon).", "UppASD, classical Heisenberg Monte Carlo temperature scan with the model's ground state and spin waves (2 spins and 16 couplings per cell, supercells of some thousands of spins): 49 s on 16 vCPUs (AMD EPYC).", "Together these used 3.1 vCPU-hours."]}}